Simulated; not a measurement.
{"formula": "Mn3SiS2F6", "space_group": "C2", "property": "magnetic ground state among collinear orders", "method": {"name": "r²SCAN+U (U = 1.7 eV on Mn)", "program": "dft", "known_error": "On oxides and halides with a U in our tests, it told rightly whether a magnet has a net moment or is an antiferromagnet in 158 of 184, missed measured ordered moments by 0.3 μB on average, and gave an order to 10 of 11 that really have none. Its competing phases and elements may have used any of our builds. Put on one zero, their energies agreed within 0.13 meV per atom in nine of ten, but about one magnetic run in fifty ended in another state."}, "notes": ["The moments are spins alone, and a site's is that within a sphere whose radius is about 0.4 of its atom's shortest bond.", "A label such as Mn1 counts that element's sites, in the structure's order.", "In our tests on five chlorides and bromides, the gap in r²SCAN with a U was up to 1.5 eV too narrow. We have tested no fluoride, whose gap may be several eV too narrow."], "caution": "Some of these results are doubtful; see the notes after them.", "structure": {"cell": {"a": 12.773, "b": 6.106, "c": 4.381, "beta": 94.23}, "sites": [["Mn", "2a", 0, 0, 0], ["Mn", "4c", 0.2402, 0.1722, 0.7334], ["Si", "2b", 0, 0.5191, 0.5], ["S", "4c", 0.1829, 0.0309, 0.2181], ["F", "4c", 0.0531, 0.7182, 0.7335], ["F", "4c", 0.0545, 0.3184, 0.7317], ["F", "4c", 0.1086, 0.518, 0.3042]], "relaxed_in": "r²SCAN+U (U = 1.7 eV on Mn)", "starting_structure": "a calculated one from the Open Quantum Materials Database"}, "values": {"magnetic_order": "antiferromagnetic", "kind_of_order_is_decided_in_this_method": true, "net_moment_μB_per_formula_unit": 0.0, "site_moments_μB": {"Mn1": [4.3, -4.3], "Mn2": [4.18, -4.18]}, "list_of_orders": [{"order": "the ground state's order (spins opposed in all of the Mn1–Mn2 pairs at 3.52 Å, all of the Mn2–Mn2 pairs at 3.69 Å and all at 3.84 Å)", "energy_meV_per_magnetic_atom": -49}, {"order": "spins opposed in all of the Mn1–Mn2 pairs at 3.52 Å, all of the Mn2–Mn2 pairs at 3.69 Å and none at 3.84 Å", "energy_meV_per_magnetic_atom": -47}, {"order": "spins opposed in half of the Mn1–Mn2 pairs at 3.52 Å, all of the Mn2–Mn2 pairs at 3.69 Å and all at 3.84 Å", "energy_meV_per_magnetic_atom": -44}, {"order": "parallel spins", "energy_meV_per_magnetic_atom": 0}]}, "ground_state": {"method": "r²SCAN+U", "program": "dft", "energy_above_hull_meV_per_atom": 59}, "notes_on_the_results": {"notes": ["By their coarse meshes of k-points, the list's energies can be several meV off.", "The crystal's relaxation began in space group P-3m1 with 12 atoms in the primitive cell, and didn't keep that symmetry.", "Spins are opposed in all of the Mn1–Mn2 pairs at 3.52 Å and in all of the Mn2–Mn2 pairs at 3.69 Å. The spins form alternating (1 0 −1) layers, 2.1 Å apart.", "This is the lowest state found from 28 collinear starts. The list's distances and energies, per Mn, are from rougher runs with fewer k-points, on one structure close to the final one. With the two compared states relaxed and with the full k-points, this state lies 45 meV per Mn below parallel spins. The list leaves out further states.", "Parallel spins end 1127 meV per Mn lower from a later start than from their first one, which may come from another structure, other moments or another filling of the orbitals."]}}